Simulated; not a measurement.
{"formula": "CrIrPt2", "space_group": "P4mm", "property": "Bader charges", "method": {"name": "r²SCAN, with Bader's analysis of the density", "program": "our DFT code", "known_error": "In our tests on over 100 crystals, our DFT code's and VASP's mean charges of an element differed by 0.01 e in the median, and by about 0.3 e at most, in perchlorates, where our DFT code's match a calculation with all the electrons."}, "notes": ["Sites are numbered by element in the order of the structure's list, and are given only where an element's atoms differ by 0.05 e or more.", "A Bader charge is not an oxidation state: in a salt it's usually smaller, and in an alloy it also counts how the atoms share the space.", "Our own script averages the atoms' charges, and gives any maximum of the density on a bond between two like atoms of a non-metal or metalloid to those atoms.", "Electrons between the atoms, as in an electride, count as an atom's unless the density has a maximum there.", "The values leave out spin–orbit coupling.", "The remaining notes are on the crystal's structure and ground state.", "r²SCAN puts the magnetic metals Cr, Fe and Co too low in energy beside many of their compounds, so one that has been made can seem unstable, most of all where that element is among its competing phases.", "r²SCAN can give a metal moments that are too large, or that the real one lacks, and can choose the wrong order."], "structure": {"cell": {"a": 2.719, "c": 7.795}, "sites": [["Cr", "1a", 0, 0, 0], ["Ir", "1b", 0.5, 0.5, 0.2304], ["Pt", "1a", 0, 0, 0.4893], ["Pt", "1b", 0.5, 0.5, 0.7611]], "relaxed_in": "r²SCAN", "starting_structure": "a calculated one from the Alexandria database"}, "values": {"mean_charges_e": {"Cr": 1.04, "Ir": -0.43, "Pt": -0.31}, "charges_of_unlike_sites_e": {"Pt1": -0.12, "Pt2": -0.49}, "mean_basin_volumes_Å3": {"Cr": 9.3, "Ir": 16.1, "Pt": 16.1}}, "ground_state": {"method": "r²SCAN", "program": "our DFT code", "energy_above_hull_meV_per_atom": 77, "magnetic_order": "antiferromagnetic"}, "run_times": {"this_property": ["Our DFT code, r²SCAN single point with Bader charges (8 atoms, 800 k-points, spin-polarised): 76 s on 4 vCPUs (Intel Xeon)."]}}